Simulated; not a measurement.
{"formula": "CrAl2", "space_group": "Pnma", "property": "plasma frequency and Fermi velocity", "method": {"name": "r²SCAN", "program": "The DFT code and BoltzTraP2 26.3.1", "known_error": "In our tests on 28 metals, its plasma frequencies missed the measured ones by 13% in the median and were mostly too high, most of all in the magnets Fe and FeSn, at 1.7 and 2.6 times the measured."}, "notes": ["BoltzTraP2 interpolated the bands from 507 irreducible k-points. The sums over the Fermi surface are at 300 K, without spin–orbit coupling. The plasma frequency is Drude's, unscreened. All electrons are taken to have one mean free path λ, which isn't calculated. Correlations that make electrons heavier are left out.", "These are the figures of the magnetic order that is given, and can change much with that order.", "The remaining notes are on the crystal's structure and ground state.", "r²SCAN puts the magnetic metals Cr, Fe and Co too low in energy beside many of their compounds, so one that has been made can seem unstable, most of all where that element is among its competing phases.", "r²SCAN can give a metal moments that are too large, or that the real one lacks, and can choose the wrong order.", "r²SCAN's large moments on Cr made several metals' volumes over 5% too large in our tests."], "values": {"plasma_frequency_eV": 3.52, "rms_fermi_velocity_1e5_m_per_s": 4.0, "resistivity_times_mean_free_path_1e-16_ohm_m2": 17.0, "lowest_plasma_frequency_eV": 2.07, "highest_plasma_frequency_eV": 4.2, "resistivity_times_mean_free_path_along_best_axis_1e-16_ohm_m2": 12.9, "resistivity_times_mean_free_path_along_worst_axis_1e-16_ohm_m2": 40.6}, "structure": {"cell": {"a": 5.493, "b": 3.855, "c": 8.367}, "sites": [["Cr", "4c", 0.1218, 0.25, 0.0942], ["Al", "4c", 0.1276, 0.25, 0.7577], ["Al", "4c", 0.1281, 0.25, 0.4228]], "relaxed_in": "r²SCAN", "starting_structure": "a calculated one from the Alexandria database"}, "ground_state": {"method": "r²SCAN", "program": "dft", "energy_above_hull_meV_per_atom": 64, "magnetic_order": "antiferromagnetic"}, "notes_on_the_results": {"notes": ["The plasma frequency is 4.20 eV along b, 3.91 along a and 2.07 along c, with a root mean square of 3.52.", "The resistivity times λ is 12.9 × 10⁻¹⁶ Ω m² along b, 13.4 along a and 40.6 along c, with a harmonic mean of 17.0."]}, "run_times": {"this_property": ["r²SCAN single point with band energies, 5 runs (12 atoms, 504 k-points, spin-polarised): from 21 s (bands at 84 k-points) to 42 s (bands at 320 k-points) on 16 vCPUs (AMD EPYC), summing to 2.7 min.", "BoltzTraP2, band interpolation and Boltzmann transport, 3 runs (12 atoms, 14 bands): from 4 s (84 irreducible k-points) to 5 s (507 irreducible k-points) on 4 vCPUs (Intel Xeon), summing to 13 s.", "Together these used 44 vCPU-minutes."]}}